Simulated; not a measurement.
{"formula": "ZnAl4O7", "space_group": "C2/c", "property": "spin–orbit splittings at the band edges", "method": {"name": "r²SCAN with spin–orbit coupling", "program": "dft", "known_error": "In our tests on 11 semiconductors with no atom heavier than tellurium, r²SCAN's split-off energies were typically 5% under the measured ones (in Carrier and Wei, arXiv:cond-mat/0403409), while its gaps are usually too narrow, and its spin splittings have had only one test against measurement (Sakano et al., arXiv:1205.3005)."}, "notes": ["The bands, and so the gap, were made self-consistent with spin–orbit coupling, with no atom moved.", "The crystal has an inversion, which with time reversal keeps every level twofold, so no band's spins are split.", "Coordinates of k are in the reciprocal axes of the conventional cell.", "The remaining notes are on the crystal's structure and ground state.", "The gap in r²SCAN is typically 20 to 30% too narrow, by our tests."], "values": {"r²SCAN_gap_without_the_coupling_eV": 4.7, "r²SCAN_gap_with_the_coupling_eV": 4.69, "valence_top_at": "near k = (0.03, 0.44, −0.01)", "conduction_bottom_at": "Γ", "valence_spin_splitting_meV": 0, "valence_spin_splitting_coefficient_α_eV_Å": 0, "conduction_spin_splitting_meV": 0, "conduction_spin_splitting_coefficient_α_eV_Å": 0}, "structure": {"cell": {"a": 12.597, "b": 8.923, "c": 5.134, "beta": 109.3}, "sites": [["Zn", "4e", 0, 0.18, 0.25], ["Al", "8f", 0.1127, 0.4368, 0.6646], ["Al", "8f", 0.1564, 0.087, 0.8236], ["O", "4e", 0, 0.4706, 0.25], ["O", "8f", 0.108, 0.2434, 0.61], ["O", "8f", 0.1091, 0.0705, 0.1068], ["O", "8f", 0.1957, 0.4419, 0.0324]], "relaxed_in": "r²SCAN", "starting_structure": "a guess, made by putting other elements into another crystal's structure, and relaxing or resizing it with learned potentials"}, "ground_state": {"method": "r²SCAN", "program": "dft", "energy_above_hull_meV_per_atom": 88, "magnetic_order": "none"}, "notes_on_the_results": {"notes": ["Without the coupling, neither edge is a threefold level that lies clear of the other bands, so no split-off energy is given."]}, "run_times": {"this_property": ["r²SCAN+SOC single point with band energies (24 atoms, 36 k-points, with a search for the band edges over many further k-points): 16 s on 16 vCPUs (AMD EPYC)."]}}